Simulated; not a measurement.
{"formula": "Ba7Bi4O", "space_group": "C2/m", "property": "effective masses", "method": {"name": "r²SCAN+rVV10 without spin–orbit coupling or phonons, as the bare bands' conductivity masses, averaged over each edge's carriers at 300 K", "program": "The DFT code and BoltzTraP2 26.3.1", "known_error": "Without spin–orbit coupling, masses in compounds of Tl, Pb, Bi, Po or At can be far off, and in our tests on two lead chalcogenides were about four times the measured ones or more."}, "notes": ["A carrier's mass is the harmonic mean over directions.", "The distance to the next band is the least at one k-point, among the states within 0.1 eV of the edge.", "Spin–orbit coupling on its heavy atoms can change the masses markedly.", "Coordinates of k are in the reciprocal axes of the conventional cell.", "The remaining notes are on the crystal's structure and ground state.", "Without spin–orbit coupling, the gap in r²SCAN+rVV10 of a compound of Pb, Bi or Po can be far wider than the real one, as it is in PbTe and Bi₂Te₃.", "With spin–orbit coupling a gap in r²SCAN+rVV10 is usually too narrow, so it needn't be nearer the real one than the gap without."], "caution": "Some of these results are doubtful; see the notes after them.", "structure": {"cell": {"a": 18.306, "b": 5.809, "c": 12.492, "beta": 127.83}, "sites": [["Ba", "2a", 0, 0, 0], ["Ba", "4i", 0.1411, 0, 0.5367], ["Ba", "4i", 0.2907, 0, 0.1395], ["Ba", "4i", 0.4318, 0, 0.7636], ["Bi", "4i", 0.0806, 0, 0.7864], ["Bi", "4i", 0.2215, 0, 0.3361], ["O", "2b", 0, 0.5, 0]], "relaxed_in": "r²SCAN+rVV10", "starting_structure": "a calculated one from the Alexandria database"}, "values": {"electron_mass_mₑ": 1.2, "electron_masses_by_direction_mₑ": {"at 5° from a": 0.59, "at 5° from the normal to the ab plane": 2.2, "along b": 2.2}, "electron_density_of_states_mass_mₑ": 2.2, "effective_density_of_conduction_states_at_300_K_per_cm3": 8e+19, "conduction_bottom_at": "near k = (1, 0.2, 0)", "distance_to_the_next_conduction_band_eV": 0.2, "hole_mass_mₑ": 2.0, "hole_masses_by_direction_mₑ": {"normal to the bc plane": 1.5, "along b": 1.7, "along c": 3.5}, "hole_density_of_states_mass_mₑ": 3.6, "effective_density_of_valence_states_at_300_K_per_cm3": 1.7e+20, "valence_top_at": "near k = (0, 0.18, 0)", "distance_to_the_next_valence_band_eV": 0.14}, "ground_state": {"method": "r²SCAN+rVV10", "program": "dft", "energy_above_hull_meV_per_atom": 110, "magnetic_order": "none"}, "notes_on_the_results": {"notes": ["HSE06 puts the conduction bottom at Γ, so the electrons' masses may differ from these."]}, "run_times": {"this_property": ["r²SCAN+rVV10 single point with band energies, 6 runs (12 atoms, 24 k-points): from 10 s (bands at 36 k-points) to 31 s (bands at 320 k-points) on 16 vCPUs (AMD EPYC), summing to 2.1 min.", "r²SCAN+rVV10 single point with band energies (12 atoms, 24 k-points, bands at 2 k-points): 14 s on 4 vCPUs (AMD EPYC).", "BoltzTraP2, band interpolation and Boltzmann transport (12 atoms, 7 bands, 596 irreducible k-points): 21 s on 4 vCPUs (AMD EPYC).", "Together these used 36 vCPU-minutes."]}}